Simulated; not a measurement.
{"formula": "EuHf(SO4)3", "space_group": "R3c", "property": "electric field gradients and quadrupole couplings", "method": {"name": "r²SCAN", "program": "dft", "known_error": "In our tests on 74 crystals, none a known magnet or with a U, 83 quadrupole couplings lay typically 10% from the measured ones, but small ones can be far off, and in four salts with nearly degenerate d orbitals Fe's Mössbauer splittings were mostly 1.6 to 3 times too large."}, "notes": ["The gradients are for atoms at rest. Vzz is the tensor's principal value of largest size. A coupling is the size of eQVzz/h, for the isotope's tabulated quadrupole moment Q (Stone, IAEA, INDC(NDS)-0833, 2021). A site's number counts its element's sites in the structure's order.", "Spin–orbit coupling is left out, which can move the gradients at and beside Eu and Hf. In our tests it moved some heavy elements' by next to nothing, and Bi's in Bi₂Se₃ by over half.", "We haven't compared a gradient at Eu with measurement, so the known error doesn't cover it.", "The gradients are those of the magnetic state, whose order, uneven filling of the orbitals or slight distortion can give a site a gradient or an asymmetry that the structure's symmetry forbids. Where it makes a site's atoms differ, the largest is given. An NQR line leaves out the hyperfine field of that order, which would split it.", "The remaining notes are on the crystal's structure and ground state.", "r²SCAN can make the volume of a compound of divalent Eu 5% too small.", "Going by its formulas, the lowest mixture of competing phases holds more trivalent Eu than the crystal does. r²SCAN binds that ion too weakly, and so puts the crystal too low against that mixture, by up to about 40 meV per atom.", "r²SCAN puts europium's filled 4f states too high, so the real gap may be much wider than r²SCAN's.", "With spin–orbit coupling a gap in r²SCAN is usually too narrow, so it needn't be nearer the real one than the gap without.", "r²SCAN can choose the wrong magnetic order, or give one to a crystal that really has none."], "caution": "The crystal's structure or ground state is in some doubt; see the notes after the results.", "values": {"sites": {"Eu": {"Vzz_1e21_V_per_m2": 11.8, "asymmetry": 0.0, "isotope": "151Eu", "quadrupole_coupling_size_MHz": 258, "highest_NQR_line_MHz": 77.3}, "Hf": {"Vzz_1e21_V_per_m2": -2.7, "asymmetry": 0.0, "isotope": "177Hf", "quadrupole_coupling_size_MHz": 220, "highest_NQR_line_MHz": 47.1}, "S": {"Vzz_1e21_V_per_m2": -4.02, "asymmetry": 0.39, "isotope": "33S", "quadrupole_coupling_size_MHz": 6.75, "highest_NQR_line_MHz": 3.46}, "O1": {"Vzz_1e21_V_per_m2": 13.1, "asymmetry": 0.07, "Vzz_axis": "towards a neighbouring S", "isotope": "17O", "quadrupole_coupling_size_MHz": 8.08, "highest_NQR_line_MHz": 2.42}, "O2": {"Vzz_1e21_V_per_m2": 13.2, "asymmetry": 0.08, "Vzz_axis": "towards a neighbouring S", "isotope": "17O", "quadrupole_coupling_size_MHz": 8.16, "highest_NQR_line_MHz": 2.44}, "O3": {"Vzz_1e21_V_per_m2": 14.3, "asymmetry": 0.12, "Vzz_axis": "towards a neighbouring S", "isotope": "17O", "quadrupole_coupling_size_MHz": 8.88, "highest_NQR_line_MHz": 2.66}, "O4": {"Vzz_1e21_V_per_m2": 14.5, "asymmetry": 0.11, "Vzz_axis": "towards a neighbouring S", "isotope": "17O", "quadrupole_coupling_size_MHz": 8.99, "highest_NQR_line_MHz": 2.69}}}, "structure": {"cell": {"a": 9.086, "c": 23.346}, "sites": [["Eu", "6a", 0, 0, 0.0005], ["Hf", "6a", 0, 0, 0.2212], ["S", "18b", 0.0878, 0.3679, 0.2884], ["O", "18b", 0.0143, 0.2008, 0.573], ["O", "18b", 0.02, 0.2722, 0.9767], ["O", "18b", 0.0999, 0.2135, 0.2724], ["O", "18b", 0.2165, 0.4518, 0.3358]], "relaxed_in": "r²SCAN", "starting_structure": "a guess, made by putting other elements into another crystal's structure, and relaxing or resizing it with learned potentials"}, "ground_state": {"method": "r²SCAN", "program": "dft", "energy_above_hull_meV_per_atom": 18, "magnetic_order": "ferromagnetic", "kind_of_order_is_decided_in_this_method": false}, "notes_on_the_results": {"notes": ["By Löwdin's projections, O2's p orbital along the axis of Vzz holds 1.45 electrons, and the two across it 1.77 each on average; O3's p orbital along the axis of Vzz holds 1.44 electrons, and the two across it 1.78 each on average; O4's p orbital along the axis of Vzz holds 1.44 electrons, and the two across it 1.79 each on average. These counts move charge from anions to cations, so they compare only between sites with like neighbours, and to about 0.03 electron. In our tests such counts followed large changes of a gradient, but not always those of about 10%.", "The remaining notes are on the crystal's structure and ground state.", "The magnetic order is undecided, since the lowest states are too close to rank with confidence.", "The ground state's band edges weren't searched for again with spin–orbit coupling, so its gap with that may be too wide."]}, "run_times": {"this_property": ["r²SCAN single point with electric field gradients (34 atoms, 4×4×4 k-mesh, spin-polarised): 27 s on 16 vCPUs (AMD EPYC).", "r²SCAN single point (34 atoms, 4×4×4 k-mesh, spin-polarised): 1.9 min on 16 vCPUs (Intel Xeon).", "Together these used 38 vCPU-minutes."]}}